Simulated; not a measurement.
{"formula": "HgCd3Te4", "space_group": "P-4m2", "property": "Pockels effect", "method": {"name": "r²SCAN perturbation theory for χ⁽²⁾, the Raman tensors and the Born charges, and r²SCAN+rVV10 finite displacements for the vibrations at Γ, in a clamped cell at 0 K and at low optical frequency", "program": "The DFT code, with our own scripts for combining those by Veithen, Gonze and Ghosez's formula", "known_error": "In our tests on three crystals whose gaps in r²SCAN are under 1.5 eV, CdSe's r was 0.9 times the measured one, GaAs's 1.4 times, and CuCl's had the wrong sign."}, "notes": ["r is in Voigt's notation, with x, y and z along a, b and c. Symmetry gives the entries that aren't listed, and all change sign in the inverted crystal.", "Each largest value is over all polarisations of the light and directions of the field. The field's sense, which isn't given, is the one that makes r positive, and its parts' signs follow that.", "A field E changes the refractive index n by −n³rE/2.", "If spin–orbit coupling, which this response leaves out, makes the real gap narrower than r²SCAN's is without it, the electrons' response is probably larger, and if it closes or inverts the gap these values don't hold.", "The tests that give the known error had no compound of Hg.", "The remaining notes are on the crystal's structure and ground state.", "The ground state's two gaps alone don't show whether spin–orbit coupling has inverted the bands.", "Without spin–orbit coupling, a narrow gap in r²SCAN+rVV10 of a compound of Sb, Te, Hg or Tl can be too wide as well as too narrow.", "With spin–orbit coupling a gap in r²SCAN+rVV10 is usually too narrow, unless the bands are inverted, so it needn't be nearer the real one than the gap without."], "values": {"largest_r_pm_per_V": 10.3, "largest_n3r_pm_per_V": 266, "largest_n3r_over_the_permittivity_along_the_field_pm_per_V": 20.4, "of_the_largest_r": {"light_polarised": "at θ = 52° from z and φ = 0° from x", "field": "at θ = 60° from z and φ = 0° from x", "electrons_part_pm_per_V": 8.35, "ions_part_pm_per_V": 1.95, "clamped_permittivity_along_the_field": 13.1, "vibrations_that_give_most": [{"frequency_cm-1": 21, "part_pm_per_V": 1.06, "kinetic_energy": "54% on Hg, 28% on Te and 18% on Cd"}, {"frequency_cm-1": 120, "part_pm_per_V": 0.32, "kinetic_energy": "70% on Te and 25% on Hg"}]}, "r_pm_per_V": {"r51": 9.23, "r13": 8.18}, "electrons_parts_pm_per_V": {"r51": 7.3, "r13": 7.14}, "ions_parts_pm_per_V": {"r51": 1.93, "r13": 1.04}, "refractive_indices_for_light_polarised": {"across c": 2.97, "along c": 2.938}}, "structure": {"cell": {"a": 4.611, "c": 13.03}, "sites": [["Hg", "1a", 0, 0, 0], ["Cd", "1d", 0, 0, 0.5], ["Cd", "2f", 0.5, 0.5, 0.2501], ["Te", "2g", 0, 0.5, 0.1256], ["Te", "2g", 0, 0.5, 0.625]], "relaxed_in": "r²SCAN+rVV10", "starting_structure": "a calculated one from the Alexandria database"}, "ground_state": {"method": "r²SCAN+rVV10", "program": "dft", "energy_above_hull_meV_per_atom": 3, "magnetic_order": "none"}, "notes_on_the_results": {"notes": ["The electrons' response keeps r²SCAN's own gap, which is about 0.7 eV on its k-mesh, though a mesh can miss the band edges. The cell is clamped, as above its acoustic resonances, so the part that a piezoelectric strain adds is left out.", "The product n³r is largest for about the same light and field as r.", "The ratio of n³r to the clamped permittivity along the field is largest for about the same light and field as r."]}, "run_times": {"this_property": ["r²SCAN DFPT Raman tensors and χ⁽²⁾ with their ground state (8 atoms, 50 k-points, 605-point k-mesh for the density and further k-points of its own for the field's response): 14 min on 16 vCPUs (AMD EPYC).", "r²SCAN+rVV10 finite-difference Γ-point phonons with their ground state (8 atoms, 128 k-points): 71 s on 16 vCPUs (AMD EPYC).", "r²SCAN DFPT permittivity and Born charges with their ground state (8 atoms, 128 k-points, further k-points of its own for the field's response): 31 s on 16 vCPUs (AMD EPYC).", "Together these used 4.2 vCPU-hours."]}}